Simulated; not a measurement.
{"step": "BHBr2* → BHBr* + Br*", "face": "W(110)", "about": "Part of a network of reactions for the thermal atomic layer deposition of W on itself. The slab was cut from the crystal at rev-vdW-DF2's lattice (a = 3.172 Å), and is 6.7 Å thick, with its lowest 50% of atoms held. In rev-vdW-DF2's tests of this slab with Cl, CO and an adatom, a finer k-mesh than the energies' moved an energy of adsorption by up to 0.04 eV (2.1%), a wider cell (where the site was the same) by 0.010 eV (0.5%), and more held layers by 0.02 eV (0.8%), where the percentages are of those energies' mean size.", "method": "Plane-wave PAW DFT in our DFT code. rev-vdW-DF2 made the structures and vibrations, from starts that learned potentials proposed, and r²SCAN+rVV10, optB88-vdW and RPBE are single points on those structures. optB88-vdW is close kin to rev-vdW-DF2, so their agreement shows little, and RPBE has no dispersion, so it binds large fragments too weakly. A star marks what is adsorbed. Each fragment is alone in its cell on a clean face, where a film that grows is crowded and rough. Energies are electronic, with no zero-point energy unless they say so. The slab is W64, with its lowest 32 atoms held, in a cell of 1.14 nm² by 22.5 Å, with a dipole correction. Its k-mesh is 3×3 for structures and 3×3 for energies, which are extrapolated from a Gaussian smearing of 0.2 eV. Each energy had a search for lower electronic states. rev-vdW-DF2's also tested for a magnet, and the other methods have spin only where it found one. Wavenumbers are with the slab held still, so by the reduced mass the stretch of a bond to one of its atoms is too low, by up to about half where that atom is much the lighter. Reactants and products are each at their lowest found, and apart, from runs that aren't among those timed here. Free molecules and solids were relaxed in rev-vdW-DF2 too, in cells and meshes of their own, and each method has one cutoff for them and the slab. Atoms count as bonded within 1.22 times the sum of their covalent radii plus 0.1 Å, and hollows of different stacking aren't told apart.", "search": "The learned potential PET-MAD began 18 scans and 40 guesses with the bonds half made, and refined the lowest, which it also tried at 24 other places. Another learned potential climbed from 32 copies of the lowest tops. DFT tried 1 of the lowest paths, and a lower one may exist. Moves between sites and conformers are taken to be faster than the step. One calculator jumped between all these structures, which is the likely cause of any warning on its trajectory's energy.", "known_errors": ["Against 15 barriers of small molecules on Ru, Rh, Ir and NiAl, derived from measurements (three are those of functionals that match molecular beams, one of them RPBE), the mean absolute error was 0.41 eV (46% of the mean size) in rev-vdW-DF2, 0.50 (55%) in r²SCAN+rVV10, 0.35 (39%) in optB88-vdW and 0.16 (18%) in RPBE. On average rev-vdW-DF2 put the 7 from the gas 0.56 eV (77%) too low, the 5 splittings on the surface 0.29 eV (31%) too low and the 3 recombinations 0.28 eV (22%) too high. In rev-vdW-DF2, 29 differences between them of over 0.2 eV (0.87 on average) were 58% off, and 86% had the right sign. So rev-vdW-DF2 missed our pass mark (0.2 eV and 25%, with differences under 50% off and 85% right in sign). RPBE met it. Trends between faces are barely tested. No measured case had a halogen, a precursor or a large ligand, or was on Mo or a silicide.", "A random 162 steps were searched again on PET-MAD alone, about three times as hard and from another seed. In rev-vdW-DF2 its top was over 0.1 eV lower (about 14% of a typical barrier) in 24, and that much higher in 11. Only 10 of the lower ones were converged saddles that lead to the products, and those were at most 0.5 eV lower.", "As a test of the program alone, VASP made r²SCAN+rVV10 single points on the same structures for 1099 steps of smaller fragments without spin. Its barriers differed from our DFT code's by a mean 0.004 eV (0.6% of their mean size), and by at most 0.03."], "outcome": "The top is a saddle that was converged on DFT's forces, with a negative curvature along its mode. DFT relaxations from its two sides gave the structures before and after it. Those could stop at 0.05 eV/Å, so either may be a shelf and no true minimum.", "top_above_the_reactants_eV": {"rev-vdW-DF2": 0.05, "r²SCAN+rVV10": 0.05, "optB88-vdW": 0.06, "RPBE": 0.08, "range": "0.03 eV, of values near zero (0.01 eV without RPBE)"}, "top_above_the_free_molecule_eV": {"rev-vdW-DF2": -2.77, "r²SCAN+rVV10": -3.11, "optB88-vdW": -2.63, "RPBE": -1.71, "range": "1.40 eV, 55% of their mean size (0.48 eV without RPBE)", "signs": "agree"}, "reaction_energy_eV": {"rev-vdW-DF2": -1.08, "r²SCAN+rVV10": -1.25, "optB88-vdW": -1.05, "RPBE": -1.08, "range": "0.20 eV, 18% of their mean size (0.20 eV without RPBE)", "signs": "agree"}, "rates": {"about": "By transition-state theory, at kT/h over the highest in free energy of the top and the two sides, with no tunnelling, diffusion or count of equivalent paths. Where two fragments meet, a constant is per site, and is to be multiplied by both coverages. The adsorbate's atoms vibrate harmonically on a rigid slab, with imaginary modes and those under 50 cm⁻¹ raised to that, which understates the entropy of what is loosely bound.", "°C": [200, 300, 400], "forward": {"rev-vdW-DF2_zero_point_change_to_the_top_eV": -0.01, "rev-vdW-DF2_prefactor_over_the_top_at_300_°C_per_s": "3.7e+12", "log10_rate_constant_per_s": {"rev-vdW-DF2": [12.1, 12.2, 12.3], "r²SCAN+rVV10": [12.2, 12.2, 12.3], "optB88-vdW": [12.0, 12.2, 12.2], "RPBE": [11.8, 11.9, 12.1], "range": [0.4, 0.3, 0.2], "range_without_RPBE": [0.2, 0.0, 0.1]}}, "backward": {"rev-vdW-DF2_zero_point_change_to_the_top_eV": 0.0, "rev-vdW-DF2_prefactor_over_the_top_at_300_°C_per_s": "1.5e+12", "log10_rate_constant_per_s": {"rev-vdW-DF2": [0.1, 2.2, 3.7], "r²SCAN+rVV10": [-1.7, 0.7, 2.4], "optB88-vdW": [0.4, 2.4, 3.9], "RPBE": [-0.3, 1.9, 3.4], "range": [2.1, 1.7, 1.5], "range_without_RPBE": [2.1, 1.7, 1.5]}}, "from_the_gas": {"about": "Of an ideal gas that is trapped at every collision, and then either leaves or takes this step, on 15 sites a nm².", "collisions_per_site_and_s_at_10_Pa": [6200.0, 5600.0, 5200.0], "log10_chance_per_collision": {"rev-vdW-DF2": [0.0, 0.0, 0.0], "r²SCAN+rVV10": [0.0, 0.0, 0.0], "optB88-vdW": [0.0, 0.0, 0.0], "RPBE": [0.0, 0.0, 0.0], "range": [0.0, 0.0, 0.0], "range_without_RPBE": [0.0, 0.0, 0.0]}}}, "in_rev-vdW-DF2": {"apart": {"BHBr2*": "Br to 1 W (×2); B to 3 W; H to 1 W", "BHBr*": "B to 4 W; H to 1 W; Br to 1 W", "Br*": "Br to 3 W"}, "along_the_path": {"before": {"eV_against_the_top_on_the_structures_mesh": -0.05, "parting_Br1–B2_Å": 2.09, "bonded": "Br to 1 W (×2); B to 3 W; H to 1 W"}, "top": {"eV_against_the_top_on_the_structures_mesh": 0.0, "parting_Br1–B2_Å": 2.25, "bonded": "Br to 1 W (×2); B to 3 W; H to 1 W"}, "after": {"eV_against_the_top_on_the_structures_mesh": -0.86, "parting_Br1–B2_Å": 3.31, "bonded": "Br to 3 W; B to 3 W; H to 1 W; Br to 1 W"}}, "at_the_top": {"bonds_to_the_slab_Å": {"Br1–W(s)": [2.66], "B2–W(s)": [2.24, 2.39, 2.49], "H3–W(s)": [1.93], "Br4–W(s)": [2.75]}, "own_bonds_Å": {"Br1–B2": 2.25, "B2–H3": 1.29, "B2–Br4": 2.03}, "bader_charge_e": -0.86, "bader_charges_e": {"Br1": -0.4, "B2": 0.49, "H3": -0.49, "Br4": -0.46}, "work_function_eV": {"clean": 5.02, "with_it": 4.72}, "d_band_centre_of_the_bonded_atoms_when_clean_eV": 0.0, "largest_move_of_a_slab_atom_Å": 0.08, "wavenumbers_cm-1": "66i 53 58 92 120 152 274 335 588 765 1270 1886", "structure_Å": "Br1 0.00 0.00 2.59; B2 -1.40 -1.50 1.68; H3 -2.48 -0.85 1.92; Br4 -1.46 -3.19 2.81; W(s) 0.19 -0.78 0.05; W(s) -1.68 -3.39 0.07; W(s) -2.67 -0.74 0.00"}}, "notes": ["No barrier was sought between the gas and its adsorbed state."], "run_times": ["a search for a fragment's poses with the learned potential PET-MAD (68 atoms): 439 s on 16 vCPUs (AMD EPYC).", "a search for a step's saddles with the learned potential PET-MAD (68 atoms): 723 s on 16 vCPUs (Intel Xeon).", "rev-vdW-DF2 search for a saddle and its ends in our DFT code, with the learned potential PET-MAD choosing the steps, 2 runs (68 atoms): 421 to 901 s each on 16 vCPUs (AMD EPYC, Intel Xeon).", "rev-vdW-DF2 relaxation of a slab in our DFT code (64 atoms): 78 s on 16 vCPUs (Intel Xeon).", "rev-vdW-DF2 single point on a slab in our DFT code, with a search for lower electronic states, 3 runs (64 to 68 atoms): 35 to 633 s each on 16 vCPUs (AMD EPYC, Intel Xeon).", "r²SCAN+rVV10 single point on a slab in our DFT code, with a search for lower electronic states, 2 runs (64 to 68 atoms): 196 to 468 s each on 16 vCPUs (Intel Xeon).", "optB88-vdW single point on a slab in our DFT code, with a search for lower electronic states, 2 runs (64 to 68 atoms): 75 to 213 s each on 16 vCPUs (AMD EPYC, Intel Xeon).", "RPBE single point on a slab in our DFT code, with a search for lower electronic states, 2 runs (64 to 68 atoms): 36 s each on 16 vCPUs (AMD EPYC).", "searches for saddles and their ends with a learned potential, and not DFT (68 atoms): 10 s on one shared H100.", "rev-vdW-DF2 force constants of an adsorbate by finite differences in our DFT code (68 atoms): 800 s on 16 vCPUs (AMD EPYC)."]}